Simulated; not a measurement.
{"formula": "MgAg", "space_group": "Pm-3m", "property": "relaxed structure and ground state", "method": {"name": "optB88-vdW", "program": "VASP 6.6.1", "in_general": "The crystal is relaxed with density functional theory in VASP, a plane-wave PAW code, using optB88-vdW, a nonlocal van der Waals functional, with spin. DFT starts from a learned potential's guess (PET-MAD or PET-OMat) where that lies near the starting structure, and from the starting structure too where the guess goes far. A few collinear magnetic orders are tried wherever a moment survives, and the relaxation keeps the starting symmetry unless such an order lowers it. All this is at 0 K, for perfectly ordered crystals, without zero-point energy, spin–orbit coupling or a Hubbard U. VASP gives the energies, forces and stresses, and our own optimiser moves the atoms and the cell, with the stress corrected for the finite cutoff."}, "values": {"volume_Å3_per_atom": 18.24, "density_g_per_cm3": 6.02, "formation_energy_eV_per_atom": -0.268, "band_gap_eV": 0.0, "magnetic_order": "none"}, "structure": {"cell": {"a": 3.316}, "sites": [["Mg", "1a", 0, 0, 0], ["Ag", "1b", 0.5, 0.5, 0.5]], "relaxed_in": "optB88-vdW", "starting_structure": "a measured one from the Crystallography Open Database", "before_relaxation": {"space_group": "Pm-3m", "cell": {"a": 3.311}, "sites": [["Mg", "1a", 0, 0, 0], ["Ag", "1b", 0.5, 0.5, 0.5]]}}, "measured": ["Measured at an unlisted temperature: a = 3.311 Å (Matsuo et al., Scripta Metallurgica, 1978; COD 1509456). The relaxed volume is 0.5% larger."], "notes_on_the_results": {"notes": ["Relaxed MgAg: space group Pm-3m, 2 atoms in the primitive cell, 18.24 Å³ per atom, 6.02 g/cm³", "Neighbours: Mg has 8 Ag at 2.87 Å and 6 Mg at 3.32 Å. Ag has 8 Mg at 2.87 Å and 6 Ag at 3.32 Å.", "Formation energy: −0.268 eV per atom, from hcp Mg (space group P6_3/mmc) and fcc Ag (space group Fm-3m).", "Magnetism: no moments. No lower state came from starting with parallel spins.", "Band gap (optB88-vdW): none, so it is a metal. The density of states at the Fermi level, averaged over about 0.1 eV, is 0.28 per eV per atom."]}, "run_times": {"this_calculation": ["The learned potential PET-MAD, first guess at the structure, which DFT may not use (2 atoms): 14 s on 4 vCPUs (Intel Xeon).", "VASP, optB88-vdW single point, 3 runs (2 atoms, light settings): from 15 s (1,024 k-points) to 21 s (128 k-points, spin-polarised) on 16 vCPUs, summing to 54 s.", "The learned potential PET-OMat, finite-difference Hessian to precondition DFT's relaxation, 2 runs (2 atoms): 8 s each on 4 vCPUs (Intel Xeon).", "VASP, optB88-vdW relaxation, 2 runs (2 atoms, 3 steps): 31 s (1,372 k-points) and 89 s (3,456 k-points) on 16 vCPUs.", "VASP, optB88-vdW single point with band energies (2 atoms, 1,372 k-points, bands at 118 k-points): 25 s on 16 vCPUs (AMD EPYC).", "Together these used 55 vCPU-minutes."]}}